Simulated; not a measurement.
{"formula": "Ca3Ga3SbSi2O14", "space_group": "P321", "property": "piezoelectric response", "method": {"name": "r²SCAN, from the Berry phases and stresses of strained cells, the Born charges and the vibrations at Γ, at 0 K", "program": "dft", "known_error": "In our tests of r²SCAN on three crystals like wurtzite, d₃₃ was 2 to 20% from the measured one, and a soft crystal's coefficients, or those whose electrons' and atoms' parts largely cancel, can be much further off."}, "notes": ["The coefficients are the independent ones of one domain, in Voigt's notation, with x along a and y in the plane of a and b. e is for a held strain, and d for a free crystal.", "The values leave out spin–orbit coupling.", "The remaining notes are on the crystal's structure and ground state.", "The gap in r²SCAN is typically 20 to 30% too narrow, by our tests."], "values": {"largest_longitudinal_e_C_per_m2": 0.32, "largest_longitudinal_d_pC_per_N": 4.5, "largest_shear_d_pC_per_N": 34.2, "size_of_hydrostatic_d_pC_per_N": 0.0, "largest_longitudinal_g_mV_m_per_N": 20.4, "largest_thickness_coupling_k2_percent": 0.3, "largest_shear_thickness_coupling_k2_percent": 6.5, "largest_clamped_film_e31f_C_per_m2": 1.47, "largest_harvesting_figure_GPa": 11.8, "e_C_per_m2": {"e11": -0.32, "e14": 1.13}, "d_pC_per_N": {"d11": -4.5, "d14": 33.6}, "elastic_constants_GPa": {"C11": 162, "C12": 85.0, "C13": 83.1, "C33": 234, "C44": 33.9, "C14": 1.0}}, "structure": {"cell": {"a": 8.099, "c": 4.994}, "sites": [["Ca", "3e", 0.4265, 0, 0], ["Ga", "3f", 0.7467, 0, 0.5], ["Sb", "1a", 0, 0, 0], ["Si", "2d", "1/3", "2/3", 0.4512], ["O", "2d", "1/3", "2/3", 0.7712], ["O", "6g", 0.0857, 0.2256, 0.7661], ["O", "6g", 0.156, 0.68, 0.3128]], "relaxed_in": "r²SCAN", "starting_structure": "a calculated one from the Materials Cloud three-dimensional crystals database, as copied in the data set Massive Atomic Diversity"}, "ground_state": {"method": "r²SCAN", "program": "dft", "energy_above_hull_meV_per_atom": 0, "magnetic_order": "none"}, "notes_on_the_results": {"notes": ["The longitudinal e is largest in size along a, at −0.32 C/m². Of that, +0.12 comes from the electrons with the atoms held, and −0.44 from the atoms' shifts, to which the vibration at 73 cm⁻¹ (75% Ca and 20% O, by kinetic energy) gives −0.30.", "A plate's most nearly longitudinal thickness vibration has a coupling k² of up to 0.3%, with the plate's normal along a. Along it, the stiffness against stretching is 162 GPa. A shear thickness vibration's k² is up to 6.5%, with the normal along (x, y, z) = (0.00, −0.83, 0.56). Its motion is along (x, y, z) = (1.00, 0.00, 0.00), with an e of 0.74 C/m² in size and a stiffness at zero field of 36.2 GPa.", "In a film that its substrate holds in the plane, the transverse coefficient e₃₁,f, which is the charge on its faces for a stretch in the plane, is up to 1.47 C/m² in size, with the film's normal along a. With that normal, e₃₁,f is +1.47 C/m² for a stretch along (x, y, z) = (0.00, 0.76, 0.66), against −0.82 for one across that. Of the +1.47, −0.08 comes from the electrons with the atoms held, and +1.55 from the atoms' shifts, to which the vibration at 73 cm⁻¹ (75% Ca and 20% O, by kinetic energy) gives +1.67. The harvesting figure e₃₁,f²/ε is up to 11.8 GPa, with the normal along a.", "In size, the largest longitudinal d is 4.5 pC/N, along a. The largest voltage coefficient g of a plate with electrodes on its faces, which is d over the free crystal's permittivity, both along its normal, is 20.4 mV m/N, along a. The largest shear coefficient of any cut is 34.2 pC/N in size, with the field along (x, y, z) = (0.00, 0.99, 0.13), and the shear in the plane normal to the field. The crystal isn't polar, so an equal pressure on all sides gives no polarisation."]}, "run_times": {"this_property": ["r²SCAN DFPT Γ-point phonons, permittivity and Born charges with their ground state (23 atoms, 36 k-points, 36-point k-mesh for the density and further k-points of its own for the field's response): 59 s on 16 vCPUs (AMD EPYC).", "r²SCAN single point with Berry-phase polarisation, 5 runs (23 atoms, 45 k-points): 56 to 79 s each on 4 vCPUs (AMD EPYC), summing to 5.9 min.", "Together these used 39 vCPU-minutes."]}}